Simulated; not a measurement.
{"title": "HF replacing NH₂ on (*N)(*O)₂Si(NH₂), with H₂O as the proton's relay, on amorphous Si₂N₂O with 1.7 NH₂, 3.4 OH and 3.4 NH per nm², at site 2", "sort": "exchange of an end group", "process": "chemical etching, by neutral molecules or atoms in a vacuum, with no ions, light or solvent", "equation": "(*N)(*O)₂Si(NH₂) + HF(g) + H₂O(g) → (*N)(*O)₂SiF + H₂O(g) + NH₃(g)", "notation": "A star marks an atom that is bound to the rest of the solid, a dot a dangling bond, and (g) one molecule or atom in the gas.", "surface": "amorphous Si₂N₂O with 1.7 NH₂, 3.4 OH and 3.4 NH per nm². The values are those of this slab's site 2 alone, and a glass's other sites can differ widely, even with the same formula.", "molecules": ["HF, hydrogen fluoride", "H₂O, water"], "series": [{"series": "A molecule breaks one of a surface atom's bonds (the etchant: HF; the surface: amorphous Si₂N₂O with 1.7 NH₂, 3.4 OH and 3.4 NH per nm²; the site: 2; the bond: to NH₂; the atom's end groups: (NH₂); the atom's bonds to the solid: 3)", "what_changes": "the proton's relay", "here": "H₂O"}, {"series": "A molecule breaks one of a surface atom's bonds (the etchant: HF; the proton's relay: H₂O; the atom's end groups: (NH₂); the atom's bonds to the solid: 3; the kind of bond: an end group's)", "what_changes": "the surface and its site", "here": "amorphous Si₂N₂O with 1.7 NH₂, 3.4 OH and 3.4 NH per nm²; site 2; (*N)(*O)₂Si(NH₂); bond to NH₂"}], "method": {"slab": "The slab was cut from a glass that learned NEP potentials quenched from the melt, and that r²SCAN+rVV10 relaxed to zero stress. Its lower part is held, and the cut bonds there are capped with H. The learned PET-MAD-S 1.6 annealed both the glass and the slab's top, and r²SCAN+rVV10 then chose among several forms. For this record DFT relaxed all but the 43 held atoms of the slab's 115 (Si₃₅N₃₈H₂₄O₁₈), in a periodic cell of 10.92 by 10.79 Å at 90° (1.18 nm²) that is 27.5 Å high. The cell's sides and the held atoms' places were set beforehand, with our DFT code, another plane-wave PAW code.", "dft": "Plane-wave PAW DFT in VASP 6.6.1, with a cutoff of 500 eV, the Γ point alone, Gaussian smearing of 0.01 eV and a dipole correction. Each gas is one molecule in a box, at the same cutoff. The PAW datasets are VASP's F_GW_new, H_GW, N_GW_new, O_GW_new and Si, whose projectors are applied in real space on slabs. Structures were converged on r²SCAN+rVV10's own forces, to 0.03 eV/Å unless a doubt says otherwise, by our optimiser, in which a learned potential only chooses the next point. Each energy is then a single point from a fresh start, with its total moment held at a whole number. Where a closed shell on a slab had orbitals that polarise easily, or a narrow gap, a start with opposed moments was tried too, and a triplet if that won, if the gap was narrow or, in r²SCAN+rVV10, if one atom had filled and empty levels close together. A molecule with a small gap was tried at other total moments. Other methods began from r²SCAN+rVV10's moments, and on a slab kept an open shell's total. The lowest state is given, and that search can miss a lower one. The values in HSE06-D3(BJ), rev-vdW-DF2 and RPBE are such single points on r²SCAN+rVV10's structures, and not those methods' own minima or saddles. RPBE has no dispersion term, so can put a state that dispersion binds, as it does a large adsorbed molecule, far too high. Short launches in RPBE start each run, seed its spins, and print the charges of r²SCAN+rVV10's orbitals, which they then hold still. Their energies and forces, of which VASP can warn, aren't used. HSE06's exact exchange is on VASP's coarser grid (PRECFOCK = Fast), which by an estimate puts about 1% of such cases off by 0.02 to 0.05 eV, or over 10% of a small value.", "search": "Paths were searched with the potential PET-MAD (PET-MAD-S 1.6, learned from r²SCAN without spin), with D3(BJ) added. From 1 choice of reacting atoms it relaxed 161 poses with the bonds half made, tried to climb from 11 of them to saddles, and drove the bonds from 16 other starts, and found 6 paths, repeats included. 6 of the lowest paths were then tried in DFT. The record gives one that runs downhill from the gas if there is one, and otherwise the lowest, preferring those without side reactions. Each saddle has a negative curvature in DFT, and was followed down on both sides. A lower path, or another reaction altogether, may exist. Any barrier between the gas and the path's start wasn't searched for in DFT. Beside those counts, a second search from 29 new starts, with another learned potential, offered DFT two further paths. The lowest product was also sought by a second search, from new starts. Adsorbed forms were then sought again, by 350 relaxations on PET-MAD, this time also keeping those in which a proton passes to a base. Some began on the nearby NH₂ groups, which was only tried for hydrogen halides. DFT relaxed 2 of the new forms. DFT also relaxed an adsorbed form that an earlier search had met on this surface, for this step or another. That gave the adsorbed complex.", "zero_point_terms": "They are harmonic, from the vibrations of 12 atoms at and around the reacting bonds, with all the others held. DFT's are from central differences of 0.03 Å, which soften the turning of an X–H, so that a free H₂'s or HF's reads up to about 200i cm⁻¹. "}, "known_errors": ["Where 17 saddles from the same search were set against experiments, mostly for small molecules on silicon and metals, r²SCAN+rVV10's energy from the gas was off by 0.38 eV on average (70% of their mean size), and too low in 16. Against seven measured activation energies of eliminations from silanes, halodisilanes and germanes in the gas, r²SCAN+rVV10 with zero-point terms was off by 0.18 eV on average (8%), and missed our mark on the changes between like reactions (0.28 eV off, or about 100% of their mean size). On those molecules ωB97M-V (7%) and CCSD(T) (5%) met our marks. The highest step of one atom's removal didn't predict the measured activation energies of eight whole etches of Si and SiO₂, and missed our mark. Three of those, all by halogens or their atoms, had a stage for which no path to a stable product was found, and the other five were off by 0.8 eV on average (about 80%). These checks, and any counts of repeated searches, are from calculations in our DFT code, another code. The quickest 26 of 28 steps that were searched afresh in both codes had the same sort of outcome, though in one a search found only a part of the path. Their r²SCAN+rVV10 barriers and other energies differed by a mean 0.018 eV (under 2%), and by at most 0.05 eV but for two reaction energies (0.13 and 0.28 eV), whose searches probably found different products. The other 2 weren't compared.", "In a random 44 steps with a whole barrier, a harder search from another seed moved that by a mean 0.04 eV (3%), and lowered no highest saddle by over 0.05 eV, but in two it found only a barrier 0.3 or 0.5 eV (5 or 48%) higher. Of eight with a partial or stray path, it lowered one by 1.05 eV (75% of those barriers' mean). Of 11 with no barrier, it gave a saddle in one. ", "Energies are electronic ones, extrapolated to no smearing, with no zero-point, thermal or entropy terms and no spin–orbit coupling. They hold for this slab and coverage, and the slab's size wasn't varied for this case.", "A lower adsorbed form may still lie nearby. "], "doubts": ["This is one patch of 1.2 nm² of one glass, whose sites differ from each other and from other patches'. Its top has tetrahedra that share an edge, which may be unusually reactive."], "reacting_bonds": {"mechanism_searched": "The reacting Si atom gains F, and the N atom from which it parts gains H. The proton goes by way of H₂O, which takes it and gives up one of its own.", "site_and_mechanism": "by a relay", "bonds_to_form": ["Si84–F116", "O118–H117", "N113–H119"], "bonds_to_break": ["F116–H117", "O118–H119", "Si84–N113"]}, "outcome": "Two saddles were found on the path. The step's largest rise is from the path's end to the products apart.", "values": [{"quantity": "barrier", "definition": "The energy of saddle 1 less that of the adsorbed complex. It's the path's largest rise from a minimum to a later saddle. The path itself starts 0.26 eV above the latter, and no barrier between those two was calculated.", "eV": {"r²SCAN+rVV10": 0.65, "HSE06-D3(BJ)": 0.78, "rev-vdW-DF2": 0.66, "RPBE": 0.89}, "agreement": "The slab's 3 methods with dispersion span 0.13 eV, or 20% of r²SCAN+rVV10's value.", "zero_point_term_to_add_eV": {"r²SCAN+rVV10": 0.04}}, {"quantity": "saddle's energy from the gas", "definition": "The energy of saddle 1 less that of the reactants apart. It's negative where the saddle lies below the gas's level.", "eV": {"r²SCAN+rVV10": -1.07, "HSE06-D3(BJ)": -0.8, "rev-vdW-DF2": -0.98, "RPBE": -0.01}, "agreement": "The slab's 3 methods with dispersion agree on the sign, and span 0.27 eV, or 25% of r²SCAN+rVV10's value.", "zero_point_term_to_add_eV": {"r²SCAN+rVV10": 0.21}}, {"quantity": "reverse barrier", "definition": "The energy of saddle 1 less that of the path's end. It's the largest such rise on the way back from the path's end.", "eV": {"r²SCAN+rVV10": 1.1, "HSE06-D3(BJ)": 1.24, "rev-vdW-DF2": 1.04, "RPBE": 1.4}, "agreement": "The slab's 3 methods with dispersion span 0.20 eV, or 18% of r²SCAN+rVV10's value.", "zero_point_term_to_add_eV": {"r²SCAN+rVV10": 0.0}}, {"quantity": "largest rise", "definition": "Each method's own largest rise from one state to a later one, between the reactants and the products, among the states that it calculated. In r²SCAN+rVV10 it's from the path's end to the products apart.", "eV": {"r²SCAN+rVV10": 1.25, "HSE06-D3(BJ)": 1.22, "rev-vdW-DF2": 1.19, "RPBE": 0.89}, "agreement": "The slab's 3 methods with dispersion span 0.06 eV, or 5% of r²SCAN+rVV10's value.", "zero_point_term_to_add_eV": {"r²SCAN+rVV10": -0.16}}, {"quantity": "adsorption energy", "definition": "The energy of the adsorbed complex less that of the reactants apart. It's negative where the gas binds, before it reacts. Only places near the reacting sites were searched.", "eV": {"r²SCAN+rVV10": -1.72, "HSE06-D3(BJ)": -1.58, "rev-vdW-DF2": -1.64, "RPBE": -0.91}, "agreement": "The slab's 3 methods with dispersion agree on the sign, and span 0.14 eV, or 8% of r²SCAN+rVV10's value. RPBE, without dispersion, has the same sign as r²SCAN+rVV10.", "zero_point_term_to_add_eV": {"r²SCAN+rVV10": 0.17}}, {"quantity": "reaction energy", "definition": "The energy of the products apart less that of the reactants apart. It's negative where the step releases energy. The surface after was relaxed from this path's end, and may not be in its lowest form.", "eV": {"r²SCAN+rVV10": -0.91, "HSE06-D3(BJ)": -0.82, "rev-vdW-DF2": -0.83, "RPBE": -0.94}, "agreement": "The slab's 3 methods with dispersion agree on the sign, and span 0.09 eV, or 10% of r²SCAN+rVV10's value. RPBE, without dispersion, has the same sign as r²SCAN+rVV10.", "zero_point_term_to_add_eV": {"r²SCAN+rVV10": 0.05}}, {"quantity": "reaction energy before anything leaves", "definition": "The energy of the path's end less that of the reactants apart.", "eV": {"r²SCAN+rVV10": -2.17, "HSE06-D3(BJ)": -2.04, "rev-vdW-DF2": -2.02, "RPBE": -1.41}, "agreement": "The slab's 3 methods with dispersion agree on the sign, and span 0.15 eV, or 7% of r²SCAN+rVV10's value. RPBE, without dispersion, has the same sign as r²SCAN+rVV10.", "zero_point_term_to_add_eV": {"r²SCAN+rVV10": 0.21}}, {"quantity": "desorption energy of what leaves", "definition": "The energy of the products apart less that of the path's end. It includes the surface's relaxation afterwards, and no barrier to it was searched for.", "eV": {"r²SCAN+rVV10": 1.25, "HSE06-D3(BJ)": 1.22, "rev-vdW-DF2": 1.19, "RPBE": 0.47}, "agreement": "The slab's 3 methods with dispersion agree on the sign, and span 0.06 eV, or 5% of r²SCAN+rVV10's value. RPBE, without dispersion, has the same sign as r²SCAN+rVV10.", "zero_point_term_to_add_eV": {"r²SCAN+rVV10": -0.16}}], "rate_constants": {"about": "log₁₀ of rates in s⁻¹ over one saddle at one site, by harmonic transition-state theory. Each takes its method's energies, and r²SCAN+rVV10's quantum vibrations of the atoms that the zero-point terms cover, with those under 50 cm⁻¹ raised to that. The spread is that of the methods with dispersion. It isn't the whole error, since tunnelling, other paths, anharmonic motion and the other atoms' entropy are left out. None is given where a barrier is too low for the theory, or from a molecule that the method binds by under 3kT. They haven't been checked against measurements, and aren't rates of growth or etching.", "tables": [{"of": "From the adsorbed complex over saddle 1. The molecule can desorb instead, so this doesn't rank gases by how readily they react. The products lie above this saddle, so the whole step can be far slower.", "rates": [{"celsius": 25, "log10_per_second": {"r²SCAN+rVV10": 0.2, "HSE06-D3(BJ)": -2.0, "rev-vdW-DF2": 0.1, "RPBE": -3.9}, "spread_in_decades": 2.2}, {"celsius": 250, "log10_per_second": {"r²SCAN+rVV10": 5.0, "HSE06-D3(BJ)": 3.8, "rev-vdW-DF2": 5.0, "RPBE": 2.7}, "spread_in_decades": 1.2}, {"celsius": 600, "log10_per_second": {"r²SCAN+rVV10": 7.5, "HSE06-D3(BJ)": 6.8, "rev-vdW-DF2": 7.5, "RPBE": 6.1}, "spread_in_decades": 0.7}]}, {"of": "Backwards from the path's end over saddle 1. The molecule can desorb instead, so this doesn't rank gases by how readily they react.", "rates": [{"celsius": 25, "log10_per_second": {"r²SCAN+rVV10": -7.5, "HSE06-D3(BJ)": -9.9, "rev-vdW-DF2": -6.6, "RPBE": -12.6}, "spread_in_decades": 3.3}, {"celsius": 250, "log10_per_second": {"r²SCAN+rVV10": -0.1, "HSE06-D3(BJ)": -1.5, "rev-vdW-DF2": 0.4, "RPBE": -3.0}, "spread_in_decades": 1.9}, {"celsius": 600, "log10_per_second": {"r²SCAN+rVV10": 3.7, "HSE06-D3(BJ)": 2.9, "rev-vdW-DF2": 4.1, "RPBE": 2.0}, "spread_in_decades": 1.2}]}]}, "notes": ["A separate search over sites and conformers found no product of this equation alone that lies more than 0.05 eV below this path's."], "states": {"about": "All of these are r²SCAN+rVV10's, unless a key names another method. An atom's number is its place in the cell, and a bonded neighbour is any atom within about 1.3 times the sum of the covalent radii, which at a saddle can be a mere contact. Energies count from the surface before the step, with any arriving gas far away. An imaginary wavenumber is from DFT's curvature along a direction that the optimiser's model gave, so its size is roughly a lower limit. Stiff vibrations are the harmonic ones above 1300 cm⁻¹, of the atoms around the reacting bonds alone. A slab's gap and edges are those of the whole thin slab at its k-points, surface states and underside included, so they aren't the material's own. Where a molecule has no bound empty level, its LUMO is a state of its box. The dipole is the whole cell's, and is positive where its positive end is on top. Bader's charges are from VASP's smooth valence density, in basins that critic2 found, and in tests lay up to 0.23 e from those of our DFT code (about 6% of Si's, and 10% of H's). ", "in_order": [{"state": "the surface before the step", "is": "a minimum", "lengths_Å": {"Si84–N113": 1.71}, "stiff_vibrations_per_cm": [1572, 3529, 3615], "bonded_neighbours_Å": {"Si84": "O74 1.63, O78 1.64, N113 1.71, N77 1.72", "N113": "H114 1.01, H115 1.01, Si84 1.71"}, "bader_charges_e": {"Si84": 3.18, "N113": -1.66}, "gap_eV": {"r²SCAN+rVV10": 4.44, "HSE06-D3(BJ)": 5.19}, "band_edges_from_the_vacuum_eV": {"r²SCAN+rVV10": {"highest_filled": -5.58, "lowest_empty": -1.15}, "HSE06-D3(BJ)": {"highest_filled": -6.25, "lowest_empty": -1.06}}, "dipole_e_Å": -0.11}, {"state": "the first arriving gas", "is": "a molecule of HF", "lengths_Å": {"F116–H117": 0.92}, "stiff_vibrations_per_cm": [4055], "bonded_neighbours_Å": {"F116": "H117 0.92", "H117": "F116 0.92"}, "bader_charges_e": {"F116": -0.77, "H117": 0.77}, "homo_lumo_gap_eV": {"r²SCAN+rVV10": 9.72, "HSE06-D3(BJ)": 10.73}}, {"state": "the second arriving gas", "is": "a molecule of H₂O", "lengths_Å": {"O118–H119": 0.96}, "stiff_vibrations_per_cm": [1629, 3778, 3882], "bonded_neighbours_Å": {"O118": "H119 0.96, H120 0.96", "H119": "O118 0.96"}, "bader_charges_e": {"O118": -1.25, "H119": 0.62}, "homo_lumo_gap_eV": {"r²SCAN+rVV10": 7.19, "HSE06-D3(BJ)": 7.95}}, {"state": "the adsorbed complex", "is": "a minimum off the path, the lowest that was found with the gas whole, which may lie at another site", "energy_eV": -1.72, "lengths_Å": {"O118–H117": 3.26, "F116–H117": 1.05, "O118–H119": 0.96, "H117–N113": 1.43, "F116–H110": 1.7}, "stiff_vibrations_per_cm": [1354, 1555, 1660, 1830, 3299, 3403, 3535, 3813], "bonded_neighbours_Å": {"H110": "O109 0.98", "N113": "H114 1.01, H115 1.02, Si84 1.75", "F116": "H117 1.05", "H117": "F116 1.05", "O118": "H119 0.96, H120 0.99", "H119": "O118 0.96"}, "bader_charges_e": {"H110": 0.72, "N113": -1.63, "F116": -0.8, "H117": 0.69, "O118": -1.29, "H119": 0.62, "sum over the atoms from the gas": -0.14}, "gap_eV": {"r²SCAN+rVV10": 4.47, "HSE06-D3(BJ)": 5.25}, "dipole_e_Å": -0.15}, {"state": "the path's start", "is": "a minimum", "energy_eV": -1.46, "lengths_Å": {"Si84–F116": 3.87, "O118–H117": 1.33, "N113–H119": 2.06, "F116–H117": 1.05, "O118–H119": 0.98, "Si84–N113": 1.71}}, {"state": "saddle 1", "is": "a saddle", "energy_eV": -1.07, "lengths_Å": {"Si84–F116": 2.05, "O118–H117": 1.02, "N113–H119": 1.64, "F116–H117": 1.53, "O118–H119": 1.05, "Si84–N113": 1.77}, "angles_deg": {"H117–F116–Si84": 99, "N113–Si84–F116": 79, "F116–H117–O118": 150, "H119–O118–H117": 95, "O118–H119–N113": 147, "Si84–N113–H119": 100}, "bonded_neighbours_Å": {"Si84": "O74 1.64, O78 1.65, N113 1.77, N77 1.80, F116 2.05", "N113": "H115 1.01, H114 1.01, Si84 1.77", "F116": "Si84 2.05", "H117": "O118 1.02", "O118": "H120 1.02, H117 1.02, H119 1.05", "H119": "O118 1.05"}, "bader_charges_e": {"Si84": 3.2, "N113": -1.61, "F116": -0.84, "H117": 0.7, "O118": -1.33, "H119": 0.65}, "gap_eV": {"r²SCAN+rVV10": 4.43, "HSE06-D3(BJ)": 5.15}, "dipole_e_Å": -0.03}, {"state": "intermediate 1", "is": "a minimum", "energy_eV": -1.49, "lengths_Å": {"Si84–F116": 1.74, "O118–H117": 0.96, "N113–H119": 1.06, "F116–H117": 2.58, "O118–H119": 1.68, "Si84–N113": 1.91}}, {"state": "saddle 2", "is": "a saddle", "energy_eV": -1.4, "lengths_Å": {"Si84–F116": 1.68, "O118–H117": 0.96, "N113–H119": 1.04, "F116–H117": 3.15, "O118–H119": 1.77, "Si84–N113": 2.01}, "angles_deg": {"H117–F116–Si84": 115, "N113–Si84–F116": 78, "F116–H117–O118": 84, "H119–O118–H117": 122, "O118–H119–N113": 174, "Si84–N113–H119": 107}, "bonded_neighbours_Å": {"Si84": "O74 1.64, O78 1.71, F116 1.68, N77 1.79, N113 2.01", "N113": "H115 1.02, H114 1.02, H119 1.04, Si84 2.01", "F116": "Si84 1.68", "H117": "O118 0.96", "O118": "H117 0.96, H120 0.98", "H119": "N113 1.04"}, "bader_charges_e": {"Si84": 3.21, "N113": -1.4, "F116": -0.87, "H117": 0.63, "O118": -1.3, "H119": 0.56}, "gap_eV": {"r²SCAN+rVV10": 4.35, "HSE06-D3(BJ)": 5.11}, "dipole_e_Å": -0.12}, {"state": "the path's end", "is": "a minimum", "energy_eV": -2.17, "lengths_Å": {"Si84–F116": 1.59, "O118–H117": 0.96, "N113–H119": 1.02, "F116–H117": 3.67, "O118–H119": 3.06, "Si84–N113": 3.73}, "stiff_vibrations_per_cm": [1654, 1659, 1671, 3396, 3470, 3513, 3549, 3828], "bonded_neighbours_Å": {"Si84": "F116 1.59, O74 1.62, O78 1.62, N77 1.70", "N113": "H114 1.02, H119 1.02, H115 1.02", "F116": "Si84 1.59", "H117": "O118 0.96", "O118": "H117 0.96, H120 0.98", "H119": "N113 1.02"}, "bader_charges_e": {"Si84": 3.23, "N113": -1.3, "F116": -0.85, "H117": 0.63, "O118": -1.27, "H119": 0.45}, "gap_eV": {"r²SCAN+rVV10": 4.48, "HSE06-D3(BJ)": 5.27}, "dipole_e_Å": -0.11}, {"state": "the surface after the step", "is": "a minimum", "lengths_Å": {"Si84–F116": 1.59}, "bonded_neighbours_Å": {"Si84": "F116 1.59, O74 1.62, O78 1.62, N77 1.70", "F116": "Si84 1.59"}, "bader_charges_e": {"Si84": 3.23, "F116": -0.85}, "gap_eV": {"r²SCAN+rVV10": 4.48, "HSE06-D3(BJ)": 5.27}, "band_edges_from_the_vacuum_eV": {"r²SCAN+rVV10": {"highest_filled": -6.01, "lowest_empty": -1.53}, "HSE06-D3(BJ)": {"highest_filled": -6.69, "lowest_empty": -1.43}}, "dipole_e_Å": -0.39}, {"state": "the first leaving gas", "is": "a molecule of H₂O", "lengths_Å": {"O118–H117": 0.96}, "stiff_vibrations_per_cm": [1637, 3785, 3888], "bonded_neighbours_Å": {"H117": "O118 0.96", "O118": "H117 0.96, H120 0.96"}, "bader_charges_e": {"H117": 0.63, "O118": -1.24}, "homo_lumo_gap_eV": {"r²SCAN+rVV10": 7.19, "HSE06-D3(BJ)": 7.96}}, {"state": "the second leaving gas", "is": "a molecule of NH₃", "lengths_Å": {"N113–H119": 1.01}, "stiff_vibrations_per_cm": [1664, 1666, 3453, 3574, 3576], "bonded_neighbours_Å": {"N113": "H115 1.01, H119 1.01, H114 1.01", "H119": "N113 1.01"}, "bader_charges_e": {"N113": -1.24, "H119": 0.41}, "homo_lumo_gap_eV": {"r²SCAN+rVV10": 6.2, "HSE06-D3(BJ)": 6.75}}]}, "structures": {"about": "Positions in Å of the reacting groups and the atoms that hold them, with the vacuum along +z. The minima and saddles are r²SCAN+rVV10's. The slab is periodic in its plane, so two bonded atoms may be printed a cell apart.", "the path's start": "O74 6.60 1.05 14.70; N77 4.34 2.45 14.86; O78 6.80 3.72 14.96; Si84 5.96 2.38 15.40; N113 5.96 2.15 17.10; H114 6.85 2.12 17.58; H115 5.29 2.70 17.63; F116 8.44 0.98 18.02; H117 7.71 0.24 17.96; O118 6.63 -0.54 17.83; H119 6.03 0.13 17.44; H120 6.81 -1.23 17.14", "saddle 1": "O74 6.58 1.00 14.67; N77 4.41 2.41 14.89; O78 6.67 3.82 15.09; Si84 6.10 2.32 15.51; N113 5.66 1.93 17.18; H114 6.23 2.37 17.90; H115 4.68 2.06 17.42; F116 7.95 2.08 16.36; H117 7.80 0.63 16.83; O118 7.27 -0.09 17.32; H119 6.38 0.46 17.32; H120 7.23 -0.95 16.77", "saddle 2": "O74 6.64 1.01 14.67; N77 4.38 2.42 14.94; O78 6.56 3.77 14.84; Si84 6.07 2.29 15.52; N113 5.34 1.21 17.05; H114 5.02 1.80 17.82; H115 4.57 0.60 16.81; F116 7.27 2.49 16.68; H117 8.34 -0.19 17.95; O118 7.43 -0.48 17.88; H119 6.12 0.63 17.41; H120 7.43 -1.17 17.18", "the path's end": "O74 6.60 1.03 14.70; N77 4.36 2.45 14.87; O78 6.80 3.73 14.96; Si84 5.98 2.39 15.35; N113 4.30 -0.34 17.26; H114 4.02 -0.72 18.16; H115 4.61 -1.12 16.69; F116 6.09 2.28 16.93; H117 8.27 -0.42 18.14; O118 8.15 -0.07 17.26; H119 5.11 0.24 17.45; H120 7.83 -0.83 16.72"}, "run_times": ["search for the step's paths with the learned potential PET-MAD and D3(BJ) (120 atoms): 6,257 s on 16 vCPUs (AMD EPYC).", "starts for a second search with the learned potential PET-MAD and D3(BJ) (120 atoms): 410 s on 8 vCPUs (AMD EPYC).", "searches for saddles and their ends with a learned potential, and not DFT (120 atoms): 231 s on one shared H100.", "single points on a second search's paths with the learned potential PET-MAD and D3(BJ) (120 atoms): 275 s on 4 vCPUs (AMD EPYC).", "r²SCAN+rVV10 relaxation in VASP, with the learned potential PET-MAD choosing the steps, 12 runs (113 to 120 atoms): 226 to 704 s each on 32 vCPUs (AMD EPYC, Intel Xeon).", "r²SCAN+rVV10 single point in VASP, after a rough start in RPBE, 17 runs (113 to 120 atoms): 115 to 419 s each on 32 vCPUs (AMD EPYC, Intel Xeon).", "r²SCAN+rVV10 relaxation of a molecule in VASP, with the learned potential PET-MAD choosing the steps, 5 runs (2 to 4 atoms): 79 to 112 s each on 8 vCPUs (AMD EPYC, Intel Xeon).", "r²SCAN+rVV10 single point of a molecule in VASP, after a rough start in RPBE, 5 runs (2 to 4 atoms): 86 to 98 s each on 8 vCPUs (AMD EPYC, Intel Xeon).", "r²SCAN+rVV10 search for saddles and their ends in VASP, with the learned potential PET-MAD choosing the steps (120 atoms): 5,918 s on 32 vCPUs (AMD EPYC).", "search for the lowest product with the learned potential PET-MAD and D3(BJ), 2 runs (117 to 120 atoms): 360 to 394 s each on 16 vCPUs (AMD EPYC, Intel Xeon).", "first guesses at the step's saddles with the learned potential PET-MAD and D3(BJ) (117 atoms): 310 s on 16 vCPUs (AMD EPYC).", "relaxations with a learned potential, and not DFT (113 atoms): 21 s on one shared H100.", "checks of the proposed structures with the learned potential PET-MAD and D3(BJ) (117 atoms): 51 s on 8 vCPUs (AMD EPYC).", "rev-vdW-DF2 single point of a molecule in VASP, after a rough start in RPBE, 4 runs (2 to 4 atoms): 26 to 38 s each on 8 vCPUs (AMD EPYC, Intel Xeon).", "RPBE single point of a molecule in VASP, after a rough start in RPBE, 4 runs (2 to 4 atoms): 19 to 23 s each on 8 vCPUs (AMD EPYC, Intel Xeon).", "HSE06-D3(BJ) single point of a molecule in VASP, after a rough start in RPBE, 4 runs (2 to 4 atoms): 24 to 30 s each on 8 vCPUs (AMD EPYC, Intel Xeon).", "rev-vdW-DF2 single point in VASP, after a rough start in RPBE, 6 runs (113 to 120 atoms): 134 to 334 s each on 16 vCPUs (AMD EPYC, Intel Xeon).", "RPBE single point in VASP, after a rough start in RPBE, 6 runs (113 to 120 atoms): 120 to 169 s each on 16 vCPUs (AMD EPYC, Intel Xeon).", "HSE06-D3(BJ) single point in VASP, after a rough start in RPBE, 6 runs (113 to 120 atoms): 271 to 459 s each on 32 vCPUs (AMD EPYC, Intel Xeon).", "r²SCAN+rVV10 force constants by finite differences in VASP, 6 runs (113 to 120 atoms): 2,228 to 5,969 s each on 32 vCPUs (AMD EPYC, Intel Xeon).", "r²SCAN+rVV10 force constants by finite differences in VASP, 4 runs (2 to 4 atoms): 263 to 565 s each on 8 vCPUs (AMD EPYC, Intel Xeon).", "search for adsorbed complexes with the learned potential PET-MAD and D3(BJ), 3 runs (120 atoms): 877 to 1,365 s each on 16 vCPUs (AMD EPYC, Intel Xeon)."]}